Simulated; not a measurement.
{"formula": "Ag3PdCl8", "space_group": "R-3m", "property": "Bader charges", "method": {"name": "r²SCAN+rVV10, with Bader's analysis of the density", "program": "our DFT code", "known_error": "In our tests on over 100 crystals, our DFT code's and VASP's mean charges of an element differed by 0.01 e in the median, and by about 0.3 e at most, in perchlorates, where our DFT code's match a calculation with all the electrons."}, "notes": ["Sites are numbered by element in the order of the structure's list, and are given only where an element's atoms differ by 0.05 e or more.", "A Bader charge is not an oxidation state: in a salt it's usually smaller, and in an alloy it also counts how the atoms share the space.", "Our own script averages the atoms' charges, and gives any maximum of the density on a bond between two like atoms of a non-metal or metalloid to those atoms.", "Electrons between the atoms, as in an electride, count as an atom's unless the density has a maximum there.", "The remaining notes are on the crystal's structure and ground state.", "Without a U, r²SCAN+rVV10 can turn an insulating oxide or halide with moments into a metal.", "r²SCAN+rVV10 can give a metal moments that are too large, or that the real one lacks, and can choose the wrong order."], "caution": "The crystal's structure or ground state is in some doubt; see the notes after the results.", "values": {"mean_charges_e": {"Ag": 0.71, "Pd": 1.05, "Cl": -0.4}, "charges_of_unlike_sites_e": {"Cl1": -0.47, "Cl2": -0.38}, "mean_basin_volumes_Å3": {"Ag": 19.1, "Pd": 12.6, "Cl": 26.6}}, "structure": {"cell": {"a": 7.8, "c": 16.377}, "sites": [["Ag", "9d", 0.5, 0, 0.5], ["Pd", "3b", 0, 0, 0.5], ["Cl", "6c", 0, 0, 0.2334], ["Cl", "18h", 0.1403, 0.8597, 0.5832]], "relaxed_in": "r²SCAN+rVV10", "starting_structure": "a calculated one from the Alexandria database"}, "ground_state": {"method": "r²SCAN+rVV10", "program": "our DFT code", "energy_above_hull_meV_per_atom": 42, "magnetic_order": "ferromagnetic", "kind_of_order_is_decided_in_this_method": false}, "notes_on_the_results": {"notes": ["The remaining notes are on the crystal's structure and ground state.", "The crystal's relaxation began in space group C2/m with 12 atoms in the primitive cell, and ended within 0.03 Å of the higher symmetry of space group R-3m.", "The magnetic order is undecided, since a rougher run with opposed spins, which are slight within the atomic spheres, ended near or below parallel spins and wasn't followed up."]}, "run_times": {"this_property": ["Our DFT code, r²SCAN+rVV10 single point with Bader charges (12 atoms, 7×7×7 k-mesh, spin-polarised): 2.7 min on 16 vCPUs (Intel Xeon)."]}}